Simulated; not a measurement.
{"formula": "Cs3UBr6", "space_group": "P2_1/c", "property": "relaxed structure and formation energy", "method": {"name": "r²SCAN+U (U = 1 eV on uranium)", "program": "dft", "known_error": "On oxides and halides of Ce and uranium in our tests, it missed measured formation enthalpies by 0.04 eV per atom on average."}, "notes": ["A learned potential took the relaxation's first steps, and DFT finished it. No distortion of lower symmetry was looked for, except any that an order of spins or orbitals brings, so the crystal may be unstable against one.", "The values with spin–orbit coupling rest on a further run, with no atom moved and the spins started along c. All the others leave it out.", "The hull is built from a list of measured and predicted phases of these elements, in the same method. Most of those were relaxed by a learned potential and then loosely by DFT, which in a few left the potential's cell as it was.", "The energies of the metals with a U, and of O₂, F₂ and Cl₂, each have a shift that is fitted to measured formation enthalpies.", "A label such as Cs1 counts that element's sites, in the structure's order.", "The formation energy is relative to bcc Cs, uranium's fitted energy and solid Br₂.", "The moments on uranium are the spins alone, without the orbital moment, which opposes the spin and is usually as large or larger. The real moments on uranium, and their order, may be quite different, or they may vanish.", "Uranium has no stable isotope, so this crystal is radioactive.", "The formation energy isn't corrected for spin–orbit coupling.", "In our tests on UO₂, CeO₂ and CeF₃, the gap in r²SCAN+U was about 1 to 3 eV too narrow (against the measured gaps in Chen and Kaltsoyannis, J. Phys. Chem. C 126, 11426, 2022; Lukens et al., Chemical Science, 2023; and Itoh et al., Journal of Luminescence, 2009).", "With spin–orbit coupling a gap in r²SCAN+U is usually too narrow, so it needn't be nearer the real one than the gap without.", "r²SCAN+U can choose the wrong magnetic order, or give one to a crystal that really has none."], "caution": "Some of these results are doubtful; see the notes after them.", "structure": {"cell": {"a": 8.411, "b": 9.114, "c": 14.393, "beta": 123.34}, "sites": [["Cs", "2a", 0, 0, 0], ["Cs", "4e", 0.2128, 0.0753, 0.7436], ["U", "2d", 0.5, 0, 0.5], ["Br", "4e", 0.1686, 0.1713, 0.452], ["Br", "4e", 0.2651, 0.7325, 0.4265], ["Br", "4e", 0.3991, 0.0561, 0.274]], "relaxed_in": "r²SCAN+U (U = 1 eV on uranium)", "before_relaxation": {"source": "a calculated one from the Alexandria database", "space_group": "P2_1/c", "cell": {"a": 8.545, "b": 9.078, "c": 14.813, "beta": 124.43}, "sites": [["Cs", "2a", 0, 0, 0], ["Cs", "4e", 0.2194, 0.0708, 0.7456], ["U", "2d", 0.5, 0, 0.5], ["Br", "4e", 0.1724, 0.1754, 0.4479], ["Br", "4e", 0.2643, 0.7334, 0.429], ["Br", "4e", 0.3976, 0.0504, 0.2781]]}}, "values": {"formation_energy_eV_per_atom": -1.981, "energy_above_hull_meV_per_atom": 19, "band_gap_eV": 2.59, "gap_is_direct": true, "least_direct_gap_eV": 2.59, "density_g_per_cm3": 4.02, "volume_Å3_per_atom": 46.09, "magnetic_order": "ferromagnetic", "kind_of_order_is_decided_in_this_method": false, "net_moment_μB_per_formula_unit": 3.0, "band_gap_with_spin_orbit_eV": 2.32, "dimensions_of_bonding": 3, "is_polar": false, "nearest_neighbours_Å": {"U–Br": 2.92, "Cs–Br": 3.54}, "neighbours": {"Cs1": "6 Br (4 at 3.54 and 2 at 3.63 Å) [CsBr₆ octahedron, angles 82 to 98°]", "Cs2": "7 Br at 3.61 to 4.10 Å [1 more Br at 4.58 Å]", "U": "6 Br (2 at 2.92, 2 at 2.93 and 2 at 2.94 Å) [UBr₆ octahedron]", "Br1": "1 U at 2.93 Å and 4 Cs at 3.54 to 4.10 Å", "Br2": "1 U at 2.94 Å and 3 Cs (1 at 3.63, 1 at 3.70 and 1 at 3.80 Å)", "Br3": "1 U at 2.92 Å and 3 Cs (1 at 3.54, 1 at 3.61 and 1 at 3.63 Å)"}, "lowest_mixture_of_other_formulas": [{"formula": "Cs2UBr5", "space_group": "Pnma", "share_of_atoms": 0.8, "formation_energy_eV_per_atom": -1.981, "structure_is_by_analogy": true}, {"formula": "CsBr", "space_group": "Pm-3m", "share_of_atoms": 0.2, "formation_energy_eV_per_atom": -2.027, "structure_is_from": "the Materials Project"}], "energy_above_that_mixture_meV_per_atom": 9}, "notes_on_the_results": {"notes": ["The crystal lies 19 meV per atom above another structure of this formula, one built by analogy with a form of Cs₃LaBr₆, in space group P2_1/c too but with its atoms arranged differently. That structure has a formation energy of −2.001 eV per atom and 43.4 Å³ per atom, and is listed with 40 atoms in its primitive cell. On its own mesh of k-points, that structure's gap is 2.5 eV in r²SCAN+U (a full calculation may find another magnetic order, and a gap that differs by about 1 eV).", "The relaxed crystal is itself among the listed phases, one from Alexandria.", "The magnetic order is undecided, since the lowest states are too close to rank with confidence. The spins lie 8.4 Å or more apart and hardly couple, so they would be paramagnetic at all but the lowest temperatures.", "Occupations of the f shells' natural orbitals, out of 1 for each spin, with U = 1 eV on uranium: U, majority 1.00 × 3, 0.04 × 3, 0.00 and minority 0.03 × 3, 0.01 × 3, 0.00. These 5f orbitals are found without spin–orbit coupling, which would mix them, so the real states are combinations of them.", "The electrons with a U may settle in several states, and this is the lowest that a search found in this cell.", "The band gap is direct, at Γ. Both edges of the gap belong to the majority spin."]}, "run_times": {"relaxation_and_ground_state": ["The learned potential PET-OMat, first guess at the structure, which DFT may not use (20 atoms): 10 s on 4 vCPUs (Intel Xeon).", "r²SCAN+U single point, 6 runs (20 atoms): from 62 s (8 k-points, spin-polarised, light settings) to 18 min (12 k-points, spin-polarised) on 4 vCPUs (Intel Xeon), summing to 25 min.", "r²SCAN+U single point, 8 runs (spin-polarised, light settings): from 23 s (20 atoms, 18 k-points) to 55 s (40 atoms, 8 k-points) on 16 vCPUs (Intel Xeon), summing to 5.0 min.", "r²SCAN+U search for the lowest filling of the orbitals, 2 runs (20 atoms, 4 k-points, spin-polarised, light settings): 57 s to 7.2 min each on 4 vCPUs (Intel Xeon).", "r²SCAN+U relaxation, 3 runs (20 atoms, spin-polarised): from 3.4 min (48 k-points, 2 steps) to 4.4 min (12 k-points, 10 steps) on 16 vCPUs (Intel Xeon), summing to 12 min.", "r²SCAN+U single point with band energies, 3 runs (20 atoms, spin-polarised): from 42 s (8 k-points, bands at 14 k-points) to 2.0 min (48 k-points, bands at 20 k-points) on 16 vCPUs (Intel Xeon), summing to 4.7 min.", "r²SCAN+U+SOC single point with band energies (20 atoms, 8 k-points, bands at 14 k-points): 5.5 min on 16 vCPUs (Intel Xeon).", "r²SCAN+U+SOC single point with band energies (20 atoms, 8 k-points, with a search for the band edges over many further k-points): 22 min on 32 vCPUs (Intel Xeon).", "Together these used 21 vCPU-hours."]}}